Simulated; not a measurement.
{"material": "amorphous SiO₂/largely crystalline HfO₂ with an oxide layer of 50% Ge and 50% Sr", "family": "dipole layers between amorphous silica and largely crystalline hafnia", "design": {"dopant": "Ge", "codopant": "Sr", "share": 50}, "added_cations_1e14_per_cm2": {"Ge": 3.63, "Sr": 3.63}, "method": "Learned potentials made this structure. NEP89 quenched the two films, and PET-MAD relaxed them, and then, with every mass set to 25 u, melted the middle of the stack at 5000 K, held it at 3200 K for 4.5 ps, cooled it to 1400 K in 9 ps and then to 100 K, and relaxed it. r²SCAN at 500 eV (PAW, Γ point, dipole correction) then relaxed it for up to 12 steps, towards 0.12 eV/Å. Atoms tagged 0 stayed where the potentials put them, and those tagged 2 moved as one body. The undoped stacks' and crystalline oxides' values were calculated beforehand in the DFT code, with the same PAW files. A threshold shift is the vacuum step of a blank, which is the same stack with a layer of HfO₂, less this stack's.", "check_against_measurements": "This method missed its check: for six elements, differences between mean shifts were 0.32 V off, where 0.25 was allowed and predicting no change gives 0.44. That supports a large change's direction, and not its size. The other quantities are unchecked. No measured shift was compared for Ge. Measured with Sr alone, in other stacks: the most negative of five caps of unknown dose (Kirsch et al., Applied Physics Letters, 2008), whose shifts were 0.25 to 0.6 V in size (Sivasubramani et al., VLSI Symposium 2007).", "limits": "There is no silicon channel, gate metal or fixed charge, and the layer was put at the interface by hand. The potentials have no explicit long-range electrostatics. PET-MAD's energies favour large dipoles more than r²SCAN's do, so it probably exaggerates differences between layers. The slab's free faces can set its gap. The melt's height is fixed by an assumed volume for each oxide, which the added thickness mostly repeats.", "note": "This is one small glass. Its step scatters from glass to glass by 0.6 to 1.2 V, depending on the layer, so only the mean of many is a prediction. A state's shares are as the DFT code divides it among the atoms, and another division would give other shares.", "zero_of_the_shifts": "The blank only adds HfO₂ to HfO₂, which should shift nothing, yet its vacuum step lies 0.26 ± 0.05 V from that of the stack with no layer, for an unknown cause. So the zero of these shifts is unsure by about that much, and those from the blank were mostly more negative than the measured ones.", "threshold_shift_of_all_cells_V": {"mean": -0.64, "standard_error": 0.074, "cells": 128, "mean_from_the_stack_with_no_layer": -0.375}, "r2SCAN": {"vacuum_step_hafnia_less_silica_eV": -0.911, "slab_gap_eV": 4.096, "highest_filled_state_shares": {"O": 0.94, "Si": 0.01, "Hf": 0.05, "Ge": 0.0, "Sr": 0.0}, "lowest_empty_state_shares": {"O": 0.63, "Si": 0.08, "Hf": 0.04, "Ge": 0.21, "Sr": 0.05}, "threshold_shift_V": -0.749, "largest_force_left_eV_per_angstrom": 0.115, "dopants": {"Ge": {"effective_coordination_number": 3.87, "oxygen_bond_angstrom": 1.756, "share_of_its_oxygens_on_Si": 0.47, "share_of_its_oxygens_on_Hf": 0.4}, "Sr": {"effective_coordination_number": 5.05, "oxygen_bond_angstrom": 2.588, "share_of_its_oxygens_on_Si": 0.4, "share_of_its_oxygens_on_Hf": 0.6}}, "Si_O_Si_bridges": 40, "oxygens_on_one_Si": 16, "O_O_bonds": 0}, "structure_from_the_learned_potentials": {"cell_angstrom": [10.5, 10.5, 29.0], "elements": "O O O O O O Si O O O O Si O Si O O O O O O Si Si O O O Si O O Si Si O O Si O O O Si Si O O O Si O Si O Si O O O O O Si Si Si O O Si Si O Si O Si O Si O O O Si O O O Si O Hf Hf O O Hf O Hf Hf O O Hf O O Hf O O O O O Hf Hf Hf O O O O O O Hf O Hf O O O Hf O Hf O Hf Hf Hf O O Hf O O O O O O Hf O O O O O O O O Hf O O O Hf Hf O O Hf Hf O O O O O O O O Ge Sr Sr Ge O O Sr O O Sr O Ge Ge O", "tags": "01110010100100101010101110010100001011001011010001100111001001001101110112221122112222222111111122212222122211122111112121111222112112212122211111111111111111111111", "positions_angstrom": [[5.513, 0.102, 5.476], [9.442, 1.11, 9.875], [0.399, 6.682, 12.373], [6.776, 6.509, 9.515], [1.048, 9.253, 6.239], [4.401, 6.578, 8.364], [4.282, 3.444, 9.595], [0.268, 1.223, 5.435], [6.66, 0.762, 12.483], [9.171, 1.807, 7.421], [7.974, 6.078, 5.307], [6.937, 1.87, 13.633], [6.774, 4.021, 6.285], [9.333, 6.546, 8.048], [8.548, 9.7, 11.336], [2.059, 8.61, 8.553], [0.495, 9.751, 10.404], [5.366, 3.629, 8.367], [9.516, 6.375, 9.67], [2.837, 3.448, 8.926], [5.516, 7.401, 9.196], [8.251, 4.642, 6.085], [1.217, 4.81, 10.58], [9.066, 4.676, 11.834], [5.902, 1.912, 14.885], [6.03, 10.327, 8.49], [4.247, 4.987, 6.322], [6.374, 10.474, 10.065], [10.263, 1.562, 8.573], [1.99, 9.245, 10.051], [8.074, 7.434, 7.494], [4.642, 2.486, 6.068], [9.298, 1.867, 5.801], [9.106, 3.44, 5.363], [3.342, 1.015, 12.825], [2.879, 0.58, 5.975], [6.975, 9.998, 11.514], [7.99, 6.501, 17.046], [4.71, 0.629, 7.949], [7.489, 8.835, 5.38], [8.193, 1.142, 14.541], [4.408, 0.924, 6.359], [2.174, 8.056, 11.09], [3.19, 1.279, 11.288], [7.22, 0.104, 7.436], [4.434, 6.108, 11.4], [5.75, 8.758, 8.253], [9.016, 5.047, 7.474], [2.831, 7.26, 6.419], [1.844, 2.216, 10.962], [3.034, 10.442, 10.326], [1.318, 0.357, 6.355], [1.547, 7.996, 7.146], [1.524, 3.379, 9.894], [2.607, 3.482, 16.427], [9.187, 7.125, 16.207], [7.268, 7.373, 6.06], [4.265, 6.544, 6.742], [6.506, 8.598, 12.152], [5.257, 3.793, 6.754], [1.049, 0.831, 7.892], [6.409, 7.264, 13.085], [5.643, 7.14, 6.1], [7.098, 10.354, 5.824], [4.437, 2.15, 10.546], [4.622, 7.498, 10.582], [0.276, 7.023, 7.428], [9.842, 0.109, 11.096], [4.557, 4.728, 10.536], [0.252, 3.059, 8.978], [8.124, 0.929, 5.163], [1.966, 7.252, 12.446], [1.95, 8.03, 13.822], [0.538, 1.913, 23.407], [0.538, 7.168, 23.405], [5.791, 3.066, 23.828], [0.167, 7.602, 18.676], [3.816, 0.713, 19.501], [9.292, 8.317, 23.829], [9.289, 9.753, 22.301], [0.285, 0.87, 19.762], [9.268, 9.828, 20.192], [2.283, 8.315, 23.831], [7.538, 7.169, 23.41], [7.538, 0.664, 21.82], [4.037, 0.663, 21.818], [2.288, 4.502, 22.308], [5.789, 8.317, 23.837], [9.289, 5.875, 23.778], [5.899, 6.625, 20.045], [8.455, 4.236, 14.964], [2.19, 10.009, 20.195], [4.856, 7.693, 16.181], [0.381, 7.693, 15.12], [7.138, 1.839, 19.671], [4.392, 2.37, 18.59], [7.542, 3.39, 22.013], [4.038, 5.915, 21.823], [0.541, 5.906, 21.825], [2.239, 7.344, 19.946], [0.54, 3.38, 22.016], [4.038, 7.166, 23.409], [5.785, 0.626, 23.775], [2.287, 9.751, 22.3], [8.184, 9.81, 16.988], [0.538, 8.63, 22.007], [2.291, 5.873, 23.779], [5.79, 4.506, 22.304], [8.049, 4.969, 17.651], [2.064, 8.79, 18.38], [5.774, 0.293, 19.939], [5.788, 9.754, 22.306], [9.292, 4.504, 22.307], [4.024, 6.419, 19.634], [0.851, 5.586, 15.207], [9.418, 5.036, 20.174], [0.712, 5.986, 19.683], [5.446, 7.655, 14.276], [2.286, 3.062, 23.836], [3.208, 10.391, 17.836], [4.039, 3.389, 22.019], [1.321, 5.106, 17.861], [2.355, 4.74, 20.195], [2.833, 3.581, 18.525], [3.652, 6.086, 15.808], [9.287, 0.623, 23.773], [4.039, 8.637, 22.02], [0.538, 0.656, 21.822], [4.249, 5.0, 18.315], [6.531, 3.782, 19.799], [7.537, 5.916, 21.825], [9.133, 1.952, 19.51], [6.807, 0.425, 16.234], [9.289, 3.065, 23.833], [5.786, 5.875, 23.778], [9.947, 9.342, 14.451], [7.539, 1.92, 23.403], [9.227, 8.959, 18.423], [7.538, 8.637, 22.019], [2.287, 0.621, 23.772], [4.037, 1.916, 23.404], [7.506, 5.547, 19.662], [7.988, 7.291, 18.52], [3.946, 7.794, 18.088], [3.12, 6.101, 12.335], [7.133, 3.307, 12.844], [5.781, 5.97, 12.29], [6.458, 6.596, 16.523], [0.376, 10.19, 18.158], [7.834, 6.521, 13.47], [8.127, 4.758, 13.397], [2.945, 0.788, 15.159], [5.85, 3.923, 16.789], [2.222, 5.224, 16.19], [6.917, 1.779, 17.67], [0.471, 1.493, 15.169], [10.095, 3.528, 16.39], [5.282, 9.707, 16.124], [1.883, 2.041, 19.419], [7.278, 4.414, 10.094], [10.163, 0.89, 12.472], [10.307, 5.69, 11.089], [9.924, 0.543, 14.203], [1.591, 8.304, 16.47]]}, "structure_after_r2SCAN": {"cell_angstrom": [10.5, 10.5, 29.0], "elements": "O O O O O O Si O O O O Si O Si O O O O O O Si Si O O O Si O O Si Si O O Si O O O Si Si O O O Si O Si O Si O O O O O Si Si Si O O Si Si O Si O Si O Si O O O Si O O O Si O Hf Hf O O Hf O Hf Hf O O Hf O O Hf O O O O O Hf Hf Hf O O O O O O Hf O Hf O O O Hf O Hf O Hf Hf Hf O O Hf O O O O O O Hf O O O O O O O O Hf O O O Hf Hf O O Hf Hf O O O O O O O O Ge Sr Sr Ge O O Sr O O Sr O Ge Ge O", "tags": "01110010100100101010101110010100001011001011010001100111001001001101110112221122112222222111111122212222122211122111112121111222112112212122211111111111111111111111", "positions_angstrom": [[5.513, 0.102, 5.476], [9.467, 1.04, 9.847], [0.473, 6.646, 12.381], [6.784, 6.467, 9.489], [1.048, 9.253, 6.239], [4.401, 6.578, 8.364], [4.29, 3.441, 9.596], [0.268, 1.223, 5.435], [6.735, 0.819, 12.508], [9.171, 1.807, 7.421], [7.974, 6.078, 5.307], [7.138, 1.976, 13.58], [6.774, 4.021, 6.285], [9.333, 6.546, 8.048], [8.672, 9.831, 11.52], [2.059, 8.61, 8.553], [0.598, 9.768, 10.53], [5.366, 3.629, 8.367], [9.545, 6.4, 9.662], [2.837, 3.448, 8.926], [5.531, 7.383, 9.198], [8.251, 4.642, 6.085], [1.28, 4.798, 10.557], [9.182, 4.666, 11.75], [6.218, 2.125, 14.905], [6.03, 10.327, 8.49], [4.247, 4.987, 6.322], [6.503, 10.567, 10.024], [10.263, 1.562, 8.573], [2.035, 9.197, 10.068], [8.074, 7.434, 7.494], [4.642, 2.486, 6.068], [9.298, 1.867, 5.801], [9.106, 3.44, 5.363], [3.462, 1.13, 12.831], [2.879, 0.58, 5.975], [7.079, 10.089, 11.487], [8.634, 7.072, 16.943], [4.71, 0.629, 7.949], [7.489, 8.835, 5.38], [8.501, 1.347, 14.412], [4.408, 0.924, 6.359], [2.145, 7.833, 10.881], [3.258, 1.256, 11.285], [7.22, 0.104, 7.436], [4.488, 6.077, 11.427], [5.75, 8.758, 8.253], [9.016, 5.047, 7.474], [2.831, 7.26, 6.419], [1.896, 2.151, 10.908], [3.122, 10.342, 10.42], [1.318, 0.357, 6.355], [1.547, 7.996, 7.146], [1.54, 3.351, 9.899], [3.201, 3.863, 16.335], [9.806, 7.646, 16.046], [7.268, 7.373, 6.06], [4.265, 6.544, 6.742], [6.59, 8.606, 11.863], [5.257, 3.793, 6.754], [1.049, 0.831, 7.892], [6.554, 7.385, 12.943], [5.643, 7.14, 6.1], [7.098, 10.354, 5.824], [4.47, 2.114, 10.488], [4.645, 7.456, 10.586], [0.276, 7.023, 7.428], [9.962, 0.198, 11.149], [4.637, 4.689, 10.571], [0.239, 3.051, 9.012], [8.124, 0.929, 5.163], [2.027, 7.201, 12.341], [2.19, 8.223, 13.528], [1.363, 2.458, 23.304], [1.363, 7.713, 23.303], [6.616, 3.612, 23.726], [0.961, 8.101, 18.434], [4.613, 1.263, 19.376], [10.117, 8.863, 23.727], [10.114, 10.298, 22.199], [1.117, 1.389, 19.657], [10.112, 10.347, 20.09], [3.108, 8.861, 23.729], [8.363, 7.715, 23.308], [8.362, 1.209, 21.718], [4.862, 1.209, 21.716], [3.113, 5.047, 22.206], [6.614, 8.862, 23.735], [10.114, 6.421, 23.676], [6.672, 7.143, 19.946], [8.637, 4.451, 14.898], [3.007, 10.521, 20.082], [5.442, 8.127, 16.119], [1.097, 8.219, 15.176], [7.982, 2.405, 19.559], [5.134, 2.872, 18.357], [8.366, 3.935, 21.911], [4.863, 6.46, 21.721], [1.366, 6.452, 21.723], [2.984, 7.864, 19.858], [1.365, 3.926, 21.914], [4.862, 7.711, 23.307], [6.61, 1.171, 23.673], [3.112, 10.296, 22.198], [8.959, 10.423, 16.963], [1.363, 9.176, 21.904], [3.116, 6.419, 23.677], [6.615, 5.052, 22.202], [8.751, 5.536, 17.536], [2.859, 9.302, 18.286], [6.596, 0.889, 19.788], [6.613, 10.3, 22.203], [10.117, 5.05, 22.205], [4.787, 6.909, 19.566], [1.409, 6.055, 15.204], [10.204, 5.595, 20.066], [1.489, 6.519, 19.57], [5.799, 8.022, 14.172], [3.111, 3.608, 23.734], [4.0, 10.909, 17.731], [4.864, 3.934, 21.917], [2.033, 5.556, 17.79], [3.137, 5.276, 20.094], [3.575, 4.09, 18.417], [4.273, 6.433, 15.776], [10.112, 1.168, 23.671], [4.864, 9.183, 21.918], [1.362, 1.202, 21.719], [5.005, 5.485, 18.254], [7.327, 4.322, 19.732], [8.362, 6.461, 21.723], [9.988, 2.497, 19.383], [7.44, 0.888, 16.271], [10.114, 3.61, 23.731], [6.611, 6.42, 23.676], [10.665, 9.871, 14.558], [8.364, 2.465, 23.3], [10.015, 9.502, 18.32], [8.362, 9.183, 21.916], [3.112, 1.166, 23.67], [4.862, 2.461, 23.302], [8.283, 6.098, 19.56], [8.728, 7.863, 18.409], [4.683, 8.278, 18.05], [3.157, 6.03, 12.333], [7.288, 3.399, 12.766], [5.788, 6.038, 12.38], [7.102, 7.11, 16.432], [1.186, 10.718, 18.033], [7.982, 6.618, 13.245], [8.274, 4.865, 13.3], [3.352, 1.357, 15.208], [6.543, 4.41, 16.658], [2.82, 5.602, 16.083], [7.748, 2.391, 17.575], [0.767, 2.136, 15.001], [10.504, 4.083, 16.308], [6.098, 10.009, 16.178], [2.737, 2.553, 19.414], [7.334, 4.364, 10.062], [10.333, 1.161, 12.382], [10.396, 5.721, 11.045], [10.323, 1.0, 14.142], [2.56, 8.883, 16.274]]}, "run_times": ["melt and quench of 2 cells with the learned potential PET-MAD, 64 runs (164 atoms): 3,518 to 6,139 s each on 4 vCPUs (AMD EPYC).", "r²SCAN relaxation, 128 runs (164 atoms): 112 to 991 s each on 16 vCPUs (AMD EPYC, Intel Xeon).", "HSE06 single point, 4 runs (164 atoms): 433 to 729 s each on 16 vCPUs (AMD EPYC, Intel Xeon)."]}